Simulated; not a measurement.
{"formula": "Ti2SnO6", "space_group": "P-31m", "property": "point defect", "of": {"defect": "O vacancy"}, "method": {"name": "DD-RSH-CAM supercell at one k-point, with the atoms held where r²SCAN left them after a search in PBEsol, and corrected for its size", "program": "VASP 6.6.1, with our DFT code for the band gap and the permittivities, and pydefect 0.10.1 for the correction", "known_error": "Seven anion vacancies' levels were 0.2 eV from measured ones on average."}, "notes": ["Charges from +2 to 0 were calculated, in a supercell of 72 atoms whose images lie 10.0 Å apart. There, at one mean-value k-point, away from Γ, VASP relaxed six defect structures with PBEsol, and then, with r²SCAN, the best at each charge that the defect held. A relaxation stops, often at its first step in the second functional, once it is predicted to gain under 4 meV more in the first or 8 meV in the second, and that gain is counted. One that runs out of steps may have up to 50 meV left. The size correction (after Kumagai and Oba) uses a static permittivity of 18 to 58 by axis.", "VASP then ran DD-RSH-CAM on three of the defect's structures and on the perfect cell, with the atoms held. Those are the states that were stable in r²SCAN or might become so, and the hybrid hasn't tested any other charge. The valence-band top is the perfect cell's highest level, moved by r²SCAN's step from its k-point to the true top, and the gap of 4.4 eV is DD-RSH-CAM's by our DFT code. These values leave out spin–orbit coupling, which hardly changes the ground state's gap. DD-RSH-CAM's share of exact exchange falls from 100% at short range to 18% at long range, which is the inverse of the crystal's electronic permittivity, and is half way between at 0.3 Å. Where a band edge is made of d levels whose shell isn't full, DD-RSH-CAM's gap can be far too wide: by 1 to 3 eV in the monoxides from MnO to NiO (Liu et al., 2020, J. Phys.: Condens. Matter 32, 015502). In our tests it is 0.7 eV too wide in TiO₂, whose shell is empty, and in LiCoO₂, whose cobalt has no moment, it is 6.5 eV where HSE06 gives 4.2.", "The remaining notes are on the crystal's structure and ground state.", "The gap in r²SCAN is typically 20 to 30% too narrow, by our tests."], "caution": "Some of these results are doubtful; see the notes after them.", "values": {"host_band_gap_eV": 4.37, "stable_charges": [2, 0], "further_charges_may_be_stable": true, "transition_levels": [{"charges": "+2/0", "above_valence_band_eV": 3.33, "below_conduction_band_eV": 1.04}]}, "structure": {"cell": {"a": 5.012, "c": 4.449}, "sites": [["Ti", "2c", "1/3", "2/3", 0], ["Sn", "1b", 0, 0, 0.5], ["O", "6k", 0.3435, 0, 0.2356]], "relaxed_in": "r²SCAN", "starting_structure": "a calculated one from the Alexandria database"}, "ground_state": {"method": "r²SCAN", "program": "our DFT code", "energy_above_hull_meV_per_atom": 45, "magnetic_order": "none"}, "notes_on_the_results": {"notes": ["As the Fermi level rises through the gap, the defect's charge goes from +2 to 0. (+2/0) lies 3.33 eV above the valence-band top and 1.04 eV below the conduction-band bottom. It takes more than one electron at once (negative U), and there the charge +1 lies 0.17 eV higher. No negative state was found to be stable in the gap.", "Counting from the valence-band top, the study from r²SCAN's energies, in HSE06's gap of 3.5 eV, has (+2/0) at 2.69 eV. That puts (+2/0) 0.78 eV below HSE06's conduction-band bottom.", "At a charge of +2, its 2 nearest Ti (at first 1.95 Å away) move about 0.3 Å outwards, and its nearest Sn (at first 2.09 Å away) moves about 0.25 Å outwards. At a charge of 0, its 2 nearest Ti (at first 1.95 Å away) move about 0.2 Å outwards, and its nearest Sn (at first 2.09 Å away) moves about 0.25 Å inwards.", "At a charge of +2, DD-RSH-CAM leaves a force of 0.8 eV/Å, net of any in the perfect cell, on an atom, so that state might gain up to some tenths of an eV by relaxing.", "No run was made at a negative charge, since the search stops where PBEsol shows no level of the defect's own for more electrons, so such a state isn't ruled out."]}, "run_times": {"this_property": ["Our DFT code, r²SCAN DFPT permittivity and Born charges with their ground state (9 atoms, 150 k-points, further k-points of its own for the field's response): 13 s on 4 vCPUs (Intel Xeon 6975P-C).", "Our DFT code, RPA@r²SCAN dielectric matrix at one q-point with its ground state (9 atoms, 2×2×2 k-mesh, 869 empty bands, 150 eV screening cutoff): 7 s on 4 vCPUs (AMD EPYC).", "Our DFT code, DD-RSH-CAM single point (9 atoms, 5×5×5 k-mesh): 17 s on 16 vCPUs (Intel Xeon).", "Our DFT code, DD-RSH-CAM's screened stand-in single point with band energies (9 atoms, 5×5×5 k-mesh, bands at 5 k-points): 53 s on 16 vCPUs (Intel Xeon).", "Our DFT code, r²SCAN single point (9 atoms, 5×5×5 k-mesh): 5 s on 4 vCPUs (Intel Xeon 6975P-C).", "Our DFT code, HSE06 single point with band energies (9 atoms, 5×5×5 k-mesh, bands at 5 k-points): 22 s on 16 vCPUs (AMD EPYC).", "Our DFT code, r²SCAN single point with band energies (9 atoms, 252 k-points, bands at 4 k-points): 5 s on 4 vCPUs (Intel Xeon 6975P-C).", "Our DFT code, r²SCAN DFPT Γ-point phonons, permittivity and Born charges with their ground state (9 atoms, 150 k-points, further k-points of its own for the field's response): 42 s on 4 vCPUs (Intel Xeon 6975P-C).", "pydefect, finite-size charge corrections, 9 runs: 2 to 5 s each on 4 vCPUs (Intel Xeon), summing to 26 s.", "Its runs, timed or not, include those on the perfect crystal, and the semilocal search for the defect's structures."]}}